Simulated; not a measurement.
{"formula": "BaB5O7F3", "space_group": "Cmc2_1", "property": "large polarons", "method": {"name": "r²SCAN, by Fröhlich's model and Feynman's solution of it, from the band masses, the Born charges and the vibrations at Γ", "program": "dft", "known_error": "In our tests on six simple semiconductors and halides, the electrons' coupling lay within 20% of the value that follows from measurements in five (listed by Devreese, arXiv:cond-mat/0004497) and was half of it in CuCl (whose measured phonon we took from memory), and holes, edges of d or f bands and compounds of Pb, Bi or Po weren't tested."}, "notes": ["Masses are in electron masses, at the polar phonons' energy from each band edge, and α is the Fröhlich coupling. The model leaves out short-range forces, which can trap a carrier whatever its α.", "The remaining notes are on the crystal's structure and ground state.", "The gap in r²SCAN is typically 20 to 30% too narrow, by our tests."], "values": {"electron_frohlich_coupling": 2.79, "electron_polaron_binding_meV": 204, "electron_polaron_mass_m_e": 1.2, "hole_frohlich_coupling": 9.18, "hole_polaron_binding_meV": null, "hole_polaron_mass_m_e": null, "mean_longitudinal_polar_phonon_meV": 70}, "structure": {"cell": {"a": 10.194, "b": 9.026, "c": 8.27}, "sites": [["Ba", "4a", 0, 0.2527, 0], ["B", "4a", 0, 0.327, 0.3905], ["B", "8b", 0.1356, 0.1524, 0.5814], ["B", "8b", 0.2294, 0.2633, 0.3262], ["O", "4a", 0, 0.1995, 0.5112], ["O", "8b", 0.1129, 0.3245, 0.2845], ["O", "8b", 0.1579, 0.2224, 0.7368], ["O", "8b", 0.2388, 0.1867, 0.4683], ["F", "4a", 0, 0.4579, 0.4841], ["F", "8b", 0.1301, -0.0032, 0.6017]], "relaxed_in": "r²SCAN", "starting_structure": "a guess, made by putting other elements into another crystal's structure, and relaxing or resizing it with learned potentials"}, "ground_state": {"method": "r²SCAN", "program": "dft", "energy_above_hull_meV_per_atom": 2, "magnetic_order": "none"}, "notes_on_the_results": {"notes": ["ε∞ is 2.32 and ε₀ is 4.82, and 1/ε∞ − 1/ε₀, as a mean over directions, is 0.224. The longitudinal polar modes that screen most lie between 17 and 181 meV. One mean stands for them only roughly.", "Electrons, at Γ: the conductivity mass is 0.65, and α uses ⟨√m⟩² = 0.64. Summed over the polar modes, α is 2.79, and with a mean phonon of 70 meV the length √(ħ/2mω) is 9.2 Å. The polaron is bound by 204 meV, and its mass is 1.2.", "Holes, at Γ: the conductivity mass is 6.0, and α uses ⟨√m⟩² = 6.7. Summed over the polar modes, α is 9.18, and with a mean phonon of 69 meV the length √(ħ/2mω) is 2.9 Å. The polaron is bound by 812 meV, and its mass is 790. With the band's anisotropy, the coupling adds to the polaron's mass, to first order, as α = 13.53 would in a round band. By direction and band, the masses run from about 1.5 to 20 or more, so one mass stands for them only roughly. The polaron's binding and mass count as no value, since so strongly coupled a carrier may well trap itself and hop, which a large polaron's model doesn't describe. Many carriers would lie further from the edge than the band was followed, so the conductivity mass and the polaron's mass are rough.", "Each band within 0.12 eV of an edge is calculated out to 0.4 Å⁻¹ from it, and interpolated smoothly between the calculated directions. The conductivity mass is from the carriers' mean squared speed in those bands, by Boltzmann's weights. Their kT is set to two fifths of the phonons' energy, so that a parabolic band's current would be carried at that energy.", "For the coupling and the range of masses, a band is taken as a parabola in each direction, which understates α and the polaron's mass where it flattens further out. Where it doesn't reach the phonons' energy, the parabola is fitted where it comes nearest to that, and is rough. In the coupling, a split-off band counts by its Boltzmann factor at 300 K, or is left out if it's over 0.04 eV away and flat in some direction. A polaron's mass is the conductivity mass times the factor that Feynman's whole solution gives for the ellipsoid that best fits its band."]}, "run_times": {"this_property": ["r²SCAN DFPT Γ-point phonons, permittivity and Born charges with their ground state (32 atoms, 32 k-points, further k-points of its own for the field's response): 84 s on 16 vCPUs (AMD EPYC).", "r²SCAN single point with band energies (32 atoms, 32 k-points, bands at 56 k-points): 20 s on 16 vCPUs (AMD EPYC).", "Together these used 28 vCPU-minutes."]}}